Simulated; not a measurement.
{"formula": "Sc2Ru5InSi2", "space_group": "P4/mbm", "property": "Mössbauer parameters", "of": {"nucleus": "99Ru"}, "method": {"name": "r²SCAN", "program": "dft", "known_error": "In our tests its isomer shifts missed 11 measured ones by 0.06 mm/s on average, of a range of 1.9."}, "notes": ["The parameters are for atoms at rest. Velocities are for the γ ray of 89.4 keV. The coupling is eQVzz, for the excited level's tabulated quadrupole moment Q of +231 mb (Stone, IAEA, INDC(NDS)-0833, 2021). A site's number counts its element's sites in the structure's order.", "The isomer shift is against Ru metal, from the density at the nucleus by a straight line that is fitted to the measured shifts of 11 sites. Four of those are complex ions, which we calculated in salts of our own choice. We haven't compared this nucleus's calculated couplings with measured ones.", "Spin–orbit coupling is left out, which can move the gradients at and beside In. In our tests it moved some heavy elements' by next to nothing, and Bi's in Bi₂Se₃ by over half."], "values": {"sites": {"Ru1": {"isomer_shift_mm_per_s": -0.29, "quadrupole_coupling_mm_per_s": 0.56, "Vzz_1e21_V_per_m2": 7.24, "asymmetry": 0.25, "Vzz_axis": "along c"}, "Ru2": {"isomer_shift_mm_per_s": -0.46, "quadrupole_coupling_mm_per_s": -0.23, "Vzz_1e21_V_per_m2": -2.91, "asymmetry": 0.52, "Vzz_axis": "at right angles to c"}}, "mean_isomer_shift_mm_per_s": -0.43}, "structure": {"cell": {"a": 9.806, "c": 3.226}, "sites": [["Sc", "4g", 0.1727, 0.6727, 0], ["Ru", "2c", 0, 0.5, 0.5], ["Ru", "8j", 0.0711, 0.212, 0.5], ["In", "2a", 0, 0, 0], ["Si", "4g", 0.3731, 0.8731, 0]], "relaxed_in": "r²SCAN", "starting_structure": "a calculated one from the Alexandria database"}, "ground_state": {"method": "r²SCAN", "program": "dft", "energy_above_hull_meV_per_atom": 5, "magnetic_order": "none"}, "notes_on_the_results": {"notes": ["At Ru2, a coarser mesh of k-points changes the quadrupole coupling by 0.04 mm/s.", "By Löwdin's projections, Ru1's d orbitals hold 7.58 electrons, and dxy + dx²−y² − (dxz + dyz)/2 − dz² is +0.14, with z along the axis of Vzz; Ru2's d orbitals hold 7.58 electrons, and dxy + dx²−y² − (dxz + dyz)/2 − dz² is −0.20, with z along the axis of Vzz. These counts move charge from anions to cations, so they compare only between sites with like neighbours, and to about 0.03 electron. A positive imbalance makes Vzz more positive, but uneven p orbitals, which aren't counted, often outweigh it."]}, "run_times": {"this_property": ["r²SCAN single point with electric field gradients, 2 runs (20 atoms): 12 s (288 k-points) and 20 s (600 k-points) on 16 vCPUs (AMD EPYC).", "r²SCAN single point (20 atoms, 288 k-points): 20 s on 16 vCPUs (AMD EPYC).", "Together these used 14 vCPU-minutes."]}}